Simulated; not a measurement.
{"formula": "La3InS6", "space_group": "P2_12_12", "property": "Bader charges", "method": {"name": "r²SCAN, with Bader's analysis of the density", "program": "our DFT code", "known_error": "In our tests on over 100 crystals, our DFT code's and VASP's mean charges of an element differed by 0.01 e in the median, and by about 0.3 e at most, in perchlorates, where our DFT code's match a calculation with all the electrons."}, "notes": ["Sites are numbered by element in the order of the structure's list, and are given only where an element's atoms differ by 0.05 e or more.", "A Bader charge is not an oxidation state: in a salt it's usually smaller, and in an alloy it also counts how the atoms share the space.", "Our own script averages the atoms' charges, and gives any maximum of the density on a bond between two like atoms of a non-metal or metalloid to those atoms.", "The remaining notes are on the crystal's structure and ground state.", "The gap in r²SCAN is typically 20 to 30% too narrow, by our tests."], "structure": {"cell": {"a": 14.012, "b": 17.003, "c": 4.09}, "sites": [["La", "4c", 0.0355, 0.2203, 0.2474], ["La", "4c", 0.1914, 0.6421, 0.2463], ["La", "4c", 0.2486, 0.3899, 0.2427], ["In", "2a", 0, 0, 0.9244], ["In", "2b", 0, 0.5, 0.7462], ["S", "4c", 0.0193, 0.3984, 0.2461], ["S", "4c", 0.103, 0.912, 0.2628], ["S", "4c", 0.1058, 0.1068, 0.7489], ["S", "4c", 0.114, 0.7432, 0.7476], ["S", "4c", 0.1767, 0.2823, 0.7447], ["S", "4c", 0.1861, 0.5168, 0.7459]], "relaxed_in": "r²SCAN", "starting_structure": "a measured one from the Crystallography Open Database"}, "values": {"mean_charges_e": {"La": 1.93, "In": 1.41, "S": -1.2}, "charges_of_unlike_sites_e": {"In1": 1.38, "In2": 1.44, "S1": -1.14, "S2": -1.16, "S3": -1.13, "S4": -1.27, "S5": -1.27, "S6": -1.23}, "mean_basin_volumes_Å3": {"La": 20.7, "In": 16.1, "S": 27.6}}, "ground_state": {"method": "r²SCAN", "program": "our DFT code", "energy_above_hull_meV_per_atom": 0, "magnetic_order": "none"}, "run_times": {"this_property": ["Our DFT code, r²SCAN single point with Bader charges (40 atoms, 60 k-points): 43 s on 16 vCPUs (AMD EPYC)."]}}